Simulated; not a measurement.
{"formula": "NaBiMoO4(SO4)", "space_group": "I-4", "property": "refractive index and optical absorption", "method": {"name": "r²SCAN by independent particles, moved to HSE06's gap, without excitons, local fields, phonons or spin–orbit coupling", "program": "dft", "known_error": "In our tests on 54 crystals with direct gaps over 1.2 eV, it missed the refractive index measured below the gap by 3% on average, while Abbe numbers were about a quarter too high, and absorption near the edge was often only half the measured."}, "notes": ["If p, d or f levels of Bi form a band edge, spin–orbit coupling mixes them, which can brighten a weak or forbidden transition, though not one that parity forbids.", "The onsets share the error of HSE06's gap. In our tests on 35 oxides of early transition metals to which it gave over 4 eV, HSE06's gap was always wider than the measured one, mostly an edge of absorption, by 1.0 eV on average.", "Coordinates of k are in the reciprocal axes of the conventional cell.", "The remaining notes are on the crystal's structure and ground state.", "With spin–orbit coupling a gap in r²SCAN is usually too narrow, so it needn't be nearer the real one than the gap without."], "caution": "Some of these results are doubtful; see the notes after them.", "values": {"refractive_index_at_long_wavelengths": 2.05, "electronic_permittivity": 4.18, "refractive_index_at_589_nm": 2.1, "refractive_index_at_589_nm_by_polarisation": {"across c": 2.1, "along c": 2.11}, "birefringence_at_long_wavelengths": 0.01, "birefringence_at_589_nm": 0.01, "abbe_number": 26, "onset_of_direct_absorption_at_1_per_μm_eV": 4.78, "onset_above_band_gap_eV": 0.24, "onset_of_direct_absorption_at_10_per_μm_eV": 4.94, "direct_absorption_at_589_nm_per_μm": 0, "efficiency_of_an_ideal_solar_cell_0.5_μm_thick_by_direct_absorption_percent": 0.0}, "structure": {"cell": {"a": 5.094, "c": 11.65}, "sites": [["Na", "2a", 0, 0, 0], ["Bi", "2c", 0, 0.5, 0.25], ["Mo", "2b", 0, 0, 0.5], ["S", "2d", 0, 0.5, 0.75], ["O", "8g", 0.1313, 0.2978, 0.8222], ["O", "8g", 0.1286, 0.7384, 0.417]], "relaxed_in": "r²SCAN", "starting_structure": "a calculated one from the Open Quantum Materials Database"}, "ground_state": {"method": "r²SCAN", "program": "dft", "energy_above_hull_meV_per_atom": 15, "magnetic_order": "none"}, "notes_on_the_results": {"notes": ["Every transition is moved up by 0.93 eV, which makes the least direct gap 4.78 eV, as in HSE06. The band gap in HSE06 is 4.54 eV, and without phonons nothing is absorbed between the two.", "The transition across r²SCAN's least direct gap, at the zone-boundary point k = (0.5, 0, 0.5), is weak: its Kane energy 2|p|²/m is 0.53 eV, as a mean over polarisations (0.68 across c and 0.23 along c). The first transition at that point whose mean Kane energy is 1 eV or more lies 1.00 eV higher.", "The polarisations' onsets lie close together: their spread, from where one reaches 1 per μm to where all do, is 0.02 eV.", "Up to 12 eV, the mean ε₂, smoothed by 0.1 eV, has peaks of 5.9 at 5.9 eV, 4.5 at 6.9 eV, 5.4 at 9.1 eV and 2.8 at 11.2 eV.", "Spin–orbit coupling, which is left out, narrows the least direct gap by 0.65 eV, and may move the onsets by as much.", "The remaining notes are on the crystal's structure and ground state.", "Without spin–orbit coupling, a wide gap in r²SCAN of an oxide of Bi is typically within about 10% of the measured edge of absorption."]}, "run_times": {"this_property": ["HSE06 single point with band energies (12 atoms, 32 k-points, bands at 2 k-points): 20 s on 16 vCPUs (Intel Xeon).", "r²SCAN single point with independent-particle optics (12 atoms, 128 k-points, 86 bands, k·p interpolation between the k-points): 37 s on 4 vCPUs (Intel Xeon).", "r²SCAN single point with independent-particle optics (12 atoms, 128 k-points, 1 k-point for the optics, 26 empty bands): 18 s on 4 vCPUs (Intel Xeon).", "Together these used 9.0 vCPU-minutes."]}}